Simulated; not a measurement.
{"formula": "TlAgF4", "space_group": "Cmmm", "property": "spin–orbit splittings at the band edges", "method": {"name": "r²SCAN with spin–orbit coupling", "program": "dft", "known_error": "In our tests on 11 semiconductors with no atom heavier than tellurium, r²SCAN's split-off energies were typically 5% under the measured ones (in Carrier and Wei, arXiv:cond-mat/0403409), while its gaps are usually too narrow, and its spin splittings have had only one test against measurement (Sakano et al., arXiv:1205.3005)."}, "notes": ["The bands, and so the gap, were made self-consistent with spin–orbit coupling, with no atom moved.", "The crystal has an inversion, which with time reversal keeps every level twofold, so no band's spins are split.", "Coordinates of k are in the reciprocal axes of the conventional cell.", "The remaining notes are on the crystal's structure and ground state.", "r²SCAN puts Cu's and Ag's filled d levels too high, so such a compound's gap is typically 1 to 2 eV too narrow, and can close."], "structure": {"cell": {"a": 7.401, "b": 7.581, "c": 3.573}, "sites": [["Tl", "2a", 0, 0, 0], ["Ag", "2c", 0.5, 0, 0.5], ["F", "4g", 0.2834, 0, 0], ["F", "4j", 0, 0.1825, 0.5]], "relaxed_in": "r²SCAN", "starting_structure": "a calculated one, made by putting other elements into a structure from the Materials Project or the Crystallography Open Database and relaxing it with the learned potential PET-OMat"}, "values": {"r²SCAN_gap_without_the_coupling_eV": 0.21, "r²SCAN_gap_with_the_coupling_eV": 0.2, "valence_top_at": "near k = (0.01, 1, 0)", "conduction_bottom_at": "Γ", "valence_spin_splitting_meV": 0, "valence_spin_splitting_coefficient_α_eV_Å": 0, "conduction_spin_splitting_meV": 0, "conduction_spin_splitting_coefficient_α_eV_Å": 0}, "ground_state": {"method": "r²SCAN", "program": "dft", "energy_above_hull_meV_per_atom": 44, "magnetic_order": "none"}, "notes_on_the_results": {"notes": ["Without the coupling, neither edge is a threefold level that lies clear of the other bands, so no split-off energy is given.", "The remaining notes are on the crystal's structure and ground state.", "Another structure of this formula, one from Alexandria in space group Pnc2, lies 12 meV per atom below the crystal."]}, "run_times": {"this_property": ["r²SCAN+SOC single point with band energies (6 atoms, 144 k-points, with a search for the band edges over many further k-points): 9 s on 16 vCPUs (Intel Xeon)."]}}